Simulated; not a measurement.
{"formula": "CuHg2GaS4", "space_group": "I-4", "property": "doping limits", "method": {"name": "r²SCAN supercells of the charged native defects, at one k-point, corrected for their size, and set against HSE06's band edges", "program": "VASP 6.6.1, with our DFT code for the band edges and the permittivity, and pydefect 0.10.1 for the correction", "known_error": "Where two crystals' limits differed by 0.75 eV or more, the one with the lower value had reached the higher measured carrier density in 26 of 26 p-type pairs, mostly against three oxides, and 36 of 47 n-type ones, and in wide gaps the limits can be too hopeful by 0.7 eV or more."}, "notes": ["The limits are from vacancies of Cu, Hg, Ga and S; interstitial Cu, Hg, Ga and S; the antisites S on Cu, S on Hg, S on Ga, Cu on S, Hg on S, Hg on Cu, Ga on S, Ga on Cu, Ga on Hg, Cu on Hg, Cu on Ga and Hg on Ga. Net charges are in brackets, with any spin. With its electrons paired, each is taken at its usual charges, or, if it has none, at growing charges of both signs, up to one that is too great for it, and beyond 4 only as far as its ions' full charges lead. Unpaired electrons are tried where one of those states has a level for them. A listed state needn't be the defect's stable one anywhere in the gap, and at a high charge may include carriers that the host traps beside it. The supercell has 48 atoms, and its images lie 10.5 Å apart. There, at one mean-value k-point, away from Γ, VASP relaxed 80 defect structures with PBEsol, and then, with r²SCAN, each defect's best at each charge that it held. A relaxation stops, often at its first step in the second functional, once it is predicted to gain under 4 meV more in the first or 8 meV in the second, and that gain is counted. One that runs out of steps may have up to 50 meV left. The size correction (after Kumagai and Oba) uses a static permittivity of 16 to 21 by axis, from our DFT code's perturbation theory with r²SCAN. That functional gives this crystal a direct gap of only 0.18 eV, so the permittivity is a rough one, from a coarse k-mesh that avoids the points of high symmetry.", "A limit is the Fermi level at which the first of these native defects costs nothing, and says nothing of whether a dopant dissolves or is shallow.", "The remaining notes are on the crystal's structure and ground state.", "r²SCAN puts Cu's and Ag's filled d levels too high, so such a compound's gap is typically 0.6 to 1.1 eV too narrow, and can close."], "caution": "Some of these results are doubtful; see the notes after them.", "structure": {"cell": {"a": 5.661, "c": 10.972}, "sites": [["Cu", "2a", 0, 0, 0], ["Hg", "2b", 0, 0, 0.5], ["Hg", "2c", 0, 0.5, 0.25], ["Ga", "2d", 0, 0.5, 0.75], ["S", "8g", 0.2075, 0.2506, 0.8758]], "relaxed_in": "r²SCAN", "starting_structure": "a calculated one from the Alexandria database"}, "values": {"host_band_gap_eV": 0.98, "p_type_limit_above_valence_band_eV": 0.23, "n_type_limit_below_conduction_band_eV": -0.11, "growth_for_these_limits": "the best for each doping"}, "ground_state": {"method": "r²SCAN", "program": "our DFT code", "energy_above_hull_meV_per_atom": 17, "magnetic_order": "none"}, "notes_on_the_results": {"notes": ["Aligned by the mean electrostatic potential, HSE06's valence-band top lies 0.58 eV below r²SCAN's, and its conduction-band bottom 0.21 eV above r²SCAN's, whose gap is 0.19 eV with the supercell's settings. These values leave out spin–orbit coupling, which narrows the ground state's gap by 0.04 eV. The chemical potentials are bounded by the crystal's competing phases, calculated in our DFT code with r²SCAN at 0 K. Any lower form of its own formula is ignored. These energies put the crystal 17 meV per atom above its competing phases of other formulas, which is within the functional's error, so it is taken as level with them, which narrows the chemical potentials' range or fixes them.", "p-type limit: 0.23 eV, counted from the valence-band top into the gap. With the Fermi level there, Ga on Cu (2+) and Hg on Cu (+) cost nothing. By HSE06's edges that is too near the edge to tell whether p-type doping is hindered. This is with chemical potentials, counted from the elements at 0 K, of −0.66 eV for Cu, −0.48 eV for Hg, −2.19 eV for Ga and 0.00 eV for S, in equilibrium with elemental S, solid HgS from the Materials Project, solid CuGaS₂ from the Materials Project and solid Cu₂GaS₃ from Alexandria. The limit depends on how stable solid Cu₂GaS₃ really is, for which only a predicted structure was used.", "In that growth, with the Fermi level at the valence-band top, the formation energies, in the order in which the donors would pin it, are −0.46 eV for Ga on Cu (2+), −0.23 eV for Hg on Cu (+), −0.21 eV for Ga on Hg (+), 0.71 eV for interstitial Hg (2+), 1.07 eV for interstitial Ga (3+), 0.99 eV for Hg on S (2+), 1.04 eV for the S vacancy (2+), 0.77 eV for interstitial Cu (+), 3.14 eV for Ga on S (3+), 1.29 eV for S on Hg (+, spin 1/2), 1.36 eV for S on Cu (+), 1.40 eV for S on Ga (+), 3.18 eV for interstitial Ga (2+, spin 1/2), 4.03 eV for Ga on S (2+, spin 1/2), 2.05 eV for Hg on S (+, spin 1/2), 2.28 eV for Cu on S (+), 3.08 eV for interstitial Ga (+) and 3.93 eV for Ga on S (+). Where a defect costs more at a greater charge, by these energies it never takes that charge with the Fermi level in the gap. Ga on Cu (2+) has 4 S at 2.29 Å, where Cu had 4 S at 2.29 Å.", "n-type limit: −0.11 eV, counted from the conduction-band bottom into the gap, and so inside the band. Only with the Fermi level there would the Cu vacancy (−) and Cu on Hg (−) cost nothing. By HSE06's edges that is too near the edge to tell whether n-type doping is hindered. This is with chemical potentials, counted from the elements at 0 K, of −0.43 eV for Cu, 0.00 eV for Hg, −1.46 eV for Ga and −0.48 eV for S, in equilibrium with elemental Hg, solid HgS from the Materials Project and solid CuGaS₂ from the Materials Project.", "In that growth, with the Fermi level at the conduction-band bottom, the formation energies, in the order in which the acceptors would pin it, are 0.11 eV for the Cu vacancy (−), 0.11 eV for Cu on Hg (−), 0.59 eV for the Hg vacancy (2−), 0.69 eV for Cu on Ga (2−), 0.49 eV for Hg on Ga (−), 0.59 eV for Cu on Ga (−, spin 1/2), 1.83 eV for the Ga vacancy (3−), 1.86 eV for the S vacancy (2−), 2.27 eV for the Ga vacancy (2−, spin 1/2), 4.10 eV for Cu on S (3−), 3.22 eV for Hg on S (2−), 1.68 eV for the S vacancy (−, spin 1/2), 5.10 eV for Ga on S (3−), 3.44 eV for Cu on S (2−, spin 1/2), 3.57 eV for interstitial S (2−), 4.18 eV for Ga on S (2−, spin 1/2), 2.77 eV for Cu on S (−), 2.80 eV for Hg on S (−, spin 1/2), 3.43 eV for interstitial S (−, spin 1/2) and 3.56 eV for Ga on S (−). Where a defect costs more at a greater charge, by these energies it never takes that charge with the Fermi level in the gap. Around the Cu vacancy (−), its 4 nearest S (at first 2.29 Å away) move about 0.05 Å inwards.", "S on Cu (3+), S on Cu (2+), S on Hg (4+), S on Hg (2+), S on Hg (3+), S on Ga (3+), S on Ga (2+), Cu on S (3+), Cu on S (2+), Hg on S (4+), Hg on S (3+), Ga on S (5+), Ga on S (4+) and the Hg vacancy (−) are left out, since each doesn't hold that charge here, and takes electrons from the valence band or from distant atoms. Hg on S (4−), Hg on S (3−) and Ga on Hg (−) are left out, since each doesn't hold that charge here, and gives electrons to the conduction band or to distant atoms. Whether a defect holds a charge was tested only in PBEsol or r²SCAN, so a state that is left out might be held with the Fermi level between r²SCAN's band edge and HSE06's. Both limits lie beyond r²SCAN's own band edges, so such a state could pin the Fermi level sooner. A hole or an electron in a wide orbital that is made of a band's own states is taken to move with that band's edge from r²SCAN to HSE06. The formation energies above include that change, which is 0.58 eV for interstitial Ga (2+, spin 1/2), 0.58 eV for Ga on S (2+, spin 1/2) and 0.58 eV for the Ga vacancy (2−, spin 1/2)."]}, "run_times": {"this_property": ["Our DFT code, r²SCAN single point (8 atoms, 4×4×4 k-mesh): 7 s on 4 vCPUs (AMD EPYC).", "Our DFT code, HSE06 single point, 2 runs (8 atoms, 5×5×5 k-mesh): 52 to 75 s each on 16 vCPUs (AMD EPYC).", "Our DFT code, HSE06 single point with band energies (8 atoms, 5×5×5 k-mesh, bands at 3 k-points): 89 s on 16 vCPUs (AMD EPYC).", "Our DFT code, r²SCAN single point with band energies (8 atoms, 5×5×5 k-mesh, bands at 4 k-points): 8 s on 4 vCPUs (AMD EPYC).", "Our DFT code, r²SCAN DFPT permittivity and Born charges with their ground state (8 atoms, 4×4×4 k-mesh): 1.9 min on 16 vCPUs (AMD EPYC).", "Our DFT code, r²SCAN DFPT Γ-point phonons with their ground state (8 atoms, 4×4×4 k-mesh): 7.2 min on 16 vCPUs (AMD EPYC).", "pydefect, finite-size charge corrections, 118 runs: 2 to 4 s each on 4 vCPUs, summing to 4.3 min.", "Its runs, timed or not, include those on the perfect crystal, and any on an element, but not those behind its hull of competing phases."]}}